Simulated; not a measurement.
{"formula": "Cu2CdSiTeSe3", "space_group": "Cm", "property": "point defect", "of": {"defect": "N on Te's site"}, "method": {"name": "DD-RSH-CAM supercell at one k-point, with the atoms held where r²SCAN left them after a search in PBEsol, and corrected for its size", "program": "VASP 6.6.1, with our DFT code for the band gap and the permittivities, and pydefect 0.10.1 for the correction", "known_error": "Four deep acceptors' levels were 0.4 to 1.2 eV deeper than measured."}, "notes": ["Charges from +1 to −1 were calculated, in a supercell of 48 atoms whose images lie 10.7 Å apart. There, at one mean-value k-point, away from Γ, VASP relaxed eight defect structures with PBEsol, and then, with r²SCAN, the best at each charge that the defect held. A relaxation stops, often at its first step in the second functional, once it is predicted to gain under 4 meV more in the first or 8 meV in the second, and that gain is counted. One that runs out of steps may have up to 50 meV left. The size correction (after Kumagai and Oba) uses a static permittivity of 11.2 to 12.0 by axis.", "Only the nearest neighbours are listed, so longer bonds may be left out.", "A shallow level's depth isn't the hybrid's own, since the model takes its mass and permittivity from the study in r²SCAN.", "The remaining notes are on the crystal's structure and ground state.", "r²SCAN puts Cu's and Ag's filled d levels too high, so such a compound's gap is typically 0.6 to 1.1 eV too narrow, and can close."], "caution": "Some of these results are doubtful; see the notes after them.", "values": {"host_band_gap_eV": 1.78, "stable_charges": [0, -1], "transition_levels": [{"charges": "0/-1", "above_valence_band_eV": 0.06, "below_conduction_band_eV": 1.72, "kind": "shallow acceptor"}]}, "structure": {"cell": {"a": 8.287, "b": 8.237, "c": 6.878, "beta": 126.03}, "sites": [["Cu", "4b", 0, 0.2373, 0], ["Cd", "2a", 0.4943, 0, 0.4776], ["Si", "2a", 0.9767, 0, 0.4798], ["Te", "2a", 0.3524, 0, 0.7599], ["Se", "2a", 0.8913, 0, 0.7448], ["Se", "4b", 0.3576, 0.2779, 0.2237]], "relaxed_in": "r²SCAN", "starting_structure": "a calculated one from the Open Quantum Materials Database"}, "ground_state": {"method": "r²SCAN", "program": "our DFT code", "energy_above_hull_meV_per_atom": 21, "magnetic_order": "none"}, "notes_on_the_results": {"notes": ["VASP then ran DD-RSH-CAM on two of the defect's structures and on the perfect cell, with the atoms held. Those are the states that were stable in r²SCAN or might become so, and the hybrid hasn't tested any other charge. The valence-band top is the perfect cell's highest level, moved by r²SCAN's step from its k-point to the true top, and the gap of 1.8 eV is DD-RSH-CAM's by our DFT code. These values leave out spin–orbit coupling, which narrows the ground state's gap by 0.06 eV. DD-RSH-CAM's share of exact exchange falls from 100% at short range to 11% at long range, which is the inverse of the crystal's electronic permittivity, and is half way between at 0.4 Å. In our tests DD-RSH-CAM gives Cu₂O its measured gap, but makes those of CuCl, CuBr and CuI 0.5 to 0.8 eV too wide.", "As the Fermi level rises through the gap, the defect's charge goes from 0 to −1. (0/−1) is shallow: no deeper state of its hole was found, and a hydrogen-like model with a calculated band mass of 0.58 free-electron masses binds it by roughly 0.058 eV. No positive state was found to be stable in the gap.", "Counting from the valence-band top, the study from r²SCAN's energies, in HSE06's gap of 1.4 eV, has (0/−1) shallow, about 0.058 eV from the valence-band top by a hydrogen-like model.", "At a charge of −1, it has 1 Si at 1.70 Å, 2 Cu at 1.97 Å and 1 Cd at 2.26 Å, where Te had 1 Si at 2.52 Å, 2 Cu at 2.56 Å and 1 Cd at 2.80 Å, and lies 0.4 Å off the site, and 2 Cu atoms have moved 0.8 Å towards the defect's site.", "In DD-RSH-CAM some of the charge is in a band at a charge of 0, so that state is left out.", "At a charge of −1, DD-RSH-CAM leaves a force of 0.9 eV/Å, net of any in the perfect cell, on an atom, so that state might gain up to some tenths of an eV by relaxing.", "These further numbers aren't settled. A state at a charge of 0 isn't counted, since some of the charge is in a band. If it is counted, then by DD-RSH-CAM's own states, at 0 and −1, (0/−1) lies 0.25 eV above the valence-band top. The energy of so spread a hole depends on the cell. At its one k-point, the perfect crystal's highest filled level lies 0.10 eV below the valence-band top, and the hole gains up to 0.20 eV by exchange with itself."]}, "run_times": {"this_property": ["Our DFT code, r²SCAN DFPT permittivity and Born charges with their ground state (8 atoms, 200 k-points, further k-points of its own for the field's response): 1.9 min on 16 vCPUs (AMD EPYC).", "Our DFT code, RPA@r²SCAN dielectric matrix at one q-point with its ground state (8 atoms, 4 k-points, 792 empty bands, 150 eV screening cutoff): 29 s on 16 vCPUs (AMD EPYC).", "Our DFT code, DD-RSH-CAM single point (8 atoms, 75 k-points): 93 s on 16 vCPUs (AMD EPYC).", "Our DFT code, DD-RSH-CAM's screened stand-in single point with band energies (8 atoms, 75 k-points, bands at 3 k-points): 3.9 min on 16 vCPUs (Intel Xeon Platinum 8259CL).", "Our DFT code, r²SCAN single point (8 atoms, 60 k-points): 6 s on 4 vCPUs (AMD EPYC 9R45).", "Our DFT code, HSE06 single point with band energies (8 atoms, 75 k-points, bands at 3 k-points): 87 s on 16 vCPUs (Intel Xeon 6975P-C).", "Our DFT code, r²SCAN single point with band energies (8 atoms, 5×5×5 k-mesh, bands at 4 k-points): 13 s on 4 vCPUs (Intel Xeon 6975P-C).", "Our DFT code, r²SCAN DFPT Γ-point phonons, permittivity and Born charges with their ground state (8 atoms, 200 k-points, further k-points of its own for the field's response): 3.0 min on 16 vCPUs (AMD EPYC).", "pydefect, finite-size charge corrections, 8 runs: 2 to 3 s each on 4 vCPUs (AMD EPYC), summing to 19 s.", "Its runs, timed or not, include those on the perfect crystal, and the semilocal search for the defect's structures."]}}